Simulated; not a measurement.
{"formula": "Sr5Nb5O16", "space_group": "Pmn2_1", "property": "orbital make-up of the electronic states", "method": {"name": "r²SCAN, with Löwdin's projections of the states", "program": "our DFT code", "known_error": "In our tests on 61 crystals, our DFT code and VASP agreed within 0.05 eV on a centre and 1 point on a share nine times in ten, but another choice of orbitals often changes a share by 10 to 60% of itself, and typically moves a centre by 0.1 eV, or by 0.3 for an early metal's d and 0.7 for a metal's p."}, "notes": ["Our DFT code projects the states on free atoms' orbitals, made orthogonal by Löwdin's method, and our own script averages over energy, so counts and shares are approximate.", "A shell's centre is the mean energy of the middle 80% of its filled states, over all its element's atoms, and its marks are the means around their 10% and 90% points. Its count includes its share of the bonds, so a formally empty shell has one too.", "What a shell has below the lowest energy that is counted, as in the 2s bands of N, O and F, is left out, so its count can be short.", "Energies are from the Fermi level, and states are counted down to −12 eV. A shell may have gaps between its marks, so its centre is a mean and needn't be a level. Weight in a distant band can pull a mark far out, and the centre too.", "Densities of states are of both spins, and are converged to about 5%, except beside narrow peaks and in dips. Those at the Fermi level are averaged over about 0.1 eV, so beside a steep edge they take in its tail.", "The rest of the states lies in shells that aren't named, such as most elements' outer s, or in no orbital, as between the atoms. Most metals' empty p shells aren't projected on, so their neighbours' counts and shares take in part of that weight.", "The empty d shell of Sr is projected on for the shares, and not for the counts.", "The d shell of Sr is wide enough to take in part of the neighbours' states, so its weight at the Fermi level can be too high."], "values": {"filled_shells": {"Nb 4d": {"electrons_per_atom": 2.7, "centre_eV": -6.21, "lower_mark_eV": -7.9, "upper_mark_eV": -1.5}, "O 2p": {"electrons_per_atom": 5.0, "centre_eV": -5.46, "lower_mark_eV": -7.5, "upper_mark_eV": -4.0}}, "states_at_the_fermi_level_per_eV_per_atom": 0.16, "mean_states_per_eV_per_atom_in_ranges_from_the_fermi_level": {"−1.5 to 0 eV": 0.051, "−0.3 to 0 eV": 0.12, "0 to 0.3 eV": 0.25, "0 to 1.5 eV": 0.38}, "shares_at_the_fermi_level_percent": {"Nb 4d": 77, "O 2p": 13, "Sr 4d": 5, "the rest": 5}, "states_at_the_fermi_level_per_eV_per_atom_of_its_element": {"Sr 4d": 0.04, "Nb 4d": 0.63, "O 2p": 0.033}}, "structure": {"cell": {"a": 3.995, "b": 32.805, "c": 5.686}, "sites": [["Sr", "2a", 0, 0.0294, 0], ["Sr", "2a", 0, 0.1636, 0.4835], ["Sr", "2a", 0, 0.2509, 0.9905], ["Sr", "2a", 0, 0.3404, 0.4961], ["Sr", "2a", 0, 0.4672, 0.9379], ["Nb", "2a", 0, 0.5731, 0.9639], ["Nb", "2a", 0, 0.66, 0.4878], ["Nb", "2a", 0, 0.7492, 0.9891], ["Nb", "2a", 0, 0.8386, 0.4895], ["Nb", "2a", 0, 0.9243, 0.9931], ["O", "2a", 0, 0.1651, 0.9907], ["O", "2a", 0, 0.2504, 0.4895], ["O", "2a", 0, 0.334, 0.9963], ["O", "2a", 0, 0.4191, 0.4892], ["O", "2a", 0, 0.5311, 0.185], ["O", "2a", 0, 0.5398, 0.7056], ["O", "2a", 0, 0.6197, 0.2552], ["O", "2a", 0, 0.6285, 0.7774], ["O", "2a", 0, 0.7034, 0.2221], ["O", "2a", 0, 0.7116, 0.7131], ["O", "2a", 0, 0.789, 0.2604], ["O", "2a", 0, 0.7954, 0.7548], ["O", "2a", 0, 0.8732, 0.209], ["O", "2a", 0, 0.8783, 0.7446], ["O", "2a", 0, 0.9614, 0.2396], ["O", "2a", 0, 0.9643, 0.7622]], "relaxed_in": "r²SCAN", "starting_structure": "a calculated one from the Materials Project"}, "ground_state": {"method": "r²SCAN", "program": "our DFT code", "energy_above_hull_meV_per_atom": 58, "magnetic_order": "none"}, "notes_on_the_results": {"notes": ["Within 1.5 eV of the Fermi level the density of states, per eV and atom and averaged over about 0.1 eV, is highest (0.69) at the upper end of that range. Within 1.5 eV of the Fermi level it is lowest (0.016) at −0.90 eV."]}, "run_times": {"this_property": ["Our DFT code, r²SCAN single point with density of states, 2 runs (52 atoms, 162 k-points, 612-point k-mesh for the density of states): 20 to 29 min each on 16 vCPUs (Intel Xeon).", "Of these, the runs added for the analysis of the shells (methods run: r²SCAN) used 7.6 vCPU-hours.", "Of these, the runs added for the analysis of the Fermi level (methods run: r²SCAN) used 5.4 vCPU-hours.", "A calculation may also rest on runs that weren't added for it."]}}